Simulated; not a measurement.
{"formula": "ZnHfN2", "space_group": "I-42d", "property": "Seebeck coefficient against doping and temperature", "of": {"carriers": "electrons"}, "method": {"name": "Boltzmann equation at a constant relaxation time, on r²SCAN's bands with spin–orbit coupling", "program": "The DFT code and BoltzTraP2 26.3.1", "known_error": "In our only tests with gaps over 1 eV in r²SCAN, on three oxides and TiCoSb, whose gaps reach 2.2 eV, it fell short of all 14 measured coefficients, typically by a third."}, "notes": ["BoltzTraP2 interpolated the bands from 197 k-points that symmetry leaves distinct, and misses further points near the edges by about 1 meV.", "Each mass is that of one parabolic band with as many electrons and the same conductivity or Seebeck coefficient.", "The values without an axis are for grains of all orientations side by side.", "While one sign of carrier conducts, the coefficient depends on how the relaxation time changes with energy, and not on its length. The second set of values has scattering in proportion to the density of states, which in doped crystals missed measurements by more, nearly always falling short, and sometimes had the wrong sign.", "Doping only moves the Fermi level in the static crystal's bands, which is crude at 10²¹ per cm³. Phonon drag and polarons are left out, and whether the crystal can be so doped or so heated isn't calculated.", "The remaining notes are on the crystal's structure and ground state.", "The gap in r²SCAN is typically 20 to 30% too narrow, by our tests."], "structure": {"cell": {"a": 4.701, "c": 9.727}, "sites": [["Zn", "4a", 0, 0, 0], ["Hf", "4b", 0, 0, 0.5], ["N", "8d", 0.2535, 0.25, 0.125]], "relaxed_in": "r²SCAN", "starting_structure": "a calculated one from the Alexandria database"}, "values": {"net_doping_per_cm3": [1e+18, 1e+19, 1e+20, 1e+21], "seebeck_coefficient_microvolt_per_K": {"300 K": [-438, -244, -85, -29], "600 K": [-528, -331, -151, -55], "900 K": [-586, -389, -203, -80]}, "seebeck_coefficient_with_scattering_by_density_of_states_microvolt_per_K": {"300 K": [-393, -202, -58, -13], "600 K": [-479, -283, -108, -24], "900 K": [-528, -332, -146, -35]}, "seebeck_coefficient_by_axis_microvolt_per_K": {"a": {"300 K": [-439, -245, -85, -27], "600 K": [-528, -331, -150, -53], "900 K": [-585, -388, -201, -77]}, "c": {"300 K": [-435, -242, -86, -31], "600 K": [-528, -332, -153, -60], "900 K": [-590, -393, -208, -86]}}, "conductivity_over_relaxation_time_1e18_per_ohm_m_s": {"300 K": [0.043, 0.43, 4.2, 39], "600 K": [0.042, 0.42, 4.2, 38], "900 K": [0.041, 0.41, 4.1, 38]}, "conductivity_over_relaxation_time_by_axis_1e18_per_ohm_m_s": {"a": {"300 K": [0.046, 0.46, 4.6, 40], "600 K": [0.046, 0.46, 4.5, 40], "900 K": [0.045, 0.45, 4.4, 39]}, "c": {"300 K": [0.036, 0.36, 3.5, 36], "600 K": [0.036, 0.36, 3.5, 36], "900 K": [0.035, 0.35, 3.5, 36]}}, "fermi_level_above_the_conduction_band_bottom_eV": {"300 K": [-0.07, 0.0, 0.11, 0.48], "600 K": [-0.19, -0.06, 0.1, 0.47], "900 K": [-0.33, -0.15, 0.06, 0.46]}, "conductivity_mass_in_electron_masses": {"300 K": [0.66, 0.66, 0.67, 0.73], "600 K": [0.67, 0.67, 0.68, 0.74], "900 K": [0.68, 0.68, 0.69, 0.74]}, "seebeck_mass_in_electron_masses": {"300 K": [0.65, 0.65, 0.65, 0.95], "600 K": [0.65, 0.65, 0.67, 0.94], "900 K": [0.68, 0.69, 0.71, 0.92]}, "highest_power_factor_over_relaxation_time_1e10_W_per_m_K2_s": {"300 K": 3.3, "600 K": 12, "900 K": 24}, "doping_at_that_power_factor_per_cm3": {"300 K": 5e+19, "600 K": 9e+20, "900 K": 9e+20}, "seebeck_coefficient_at_that_power_factor_microvolt_per_K": {"300 K": -130, "600 K": -59, "900 K": -83}, "with_a_coefficient_of_at_least_100_microvolt_per_K": {"highest_power_factor_over_relaxation_time_1e10_W_per_m_K2_s": {"600 K": 9.9, "900 K": 23}, "doping_at_that_power_factor_per_cm3": {"600 K": 2e+20, "900 K": 6e+20}, "seebeck_coefficient_at_that_power_factor_microvolt_per_K": {"600 K": -100, "900 K": -101}}, "gap_of_these_bands_eV": 2.51}, "ground_state": {"method": "r²SCAN", "program": "dft", "energy_above_hull_meV_per_atom": 86, "magnetic_order": "none"}, "notes_on_the_results": {"notes": ["The bands have a gap of 2.51 eV, against a gap of 2.55 eV without spin–orbit coupling.", "Within 0.3 eV of their bottom, the conduction bands have minima at Γ (one valley).", "The highest power factor is sought among the dopings of 10¹⁷ to 10²¹ per cm³ that give the coefficient the carriers' own sign, and leave the Fermi level within 0.5 eV of the gap. At 600 and 900 K its coefficient is under 100 μV/K in size, so the carriers' own conduction of heat would leave a poor thermoelectric.", "The remaining notes are on the crystal's structure and ground state.", "The crystal lies 86 meV per atom above another structure of this formula, one from the Materials Project in space group P3m1."]}, "run_times": {"this_property": ["r²SCAN+SOC single point with band energies, 2 runs (8 atoms, 75 k-points): 14 s (bands at 48 k-points) and 31 s (bands at 169 k-points) on 16 vCPUs (Intel Xeon).", "r²SCAN+SOC single point with band energies (8 atoms, 75 k-points, bands at 20 k-points): 21 s on 4 vCPUs (Intel Xeon).", "BoltzTraP2, band interpolation and Boltzmann transport (8 atoms, 14 bands, 197 irreducible k-points): 14 s on 4 vCPUs (AMD EPYC).", "BoltzTraP2, band interpolation and search for valleys (8 atoms, 14 bands, 197 irreducible k-points): 4 s on 4 vCPUs (AMD EPYC).", "Together these used 15 vCPU-minutes."]}}